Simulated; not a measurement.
{"material": "P6₃/mmc Pt₂Si₃(0001) on Pbam Ru₅Si₃(010)", "family": "joints between two conductors", "design": {"substrate": "Ru5Si3", "film": "Pt2Si3", "fit": 1}, "method": "One abrupt interface between two stoichiometric slabs in vacuum, at 0 K, with the film strained to the substrate. Indices are on the axes of each space group's standard setting. Each crystal was relaxed beforehand in r²SCAN+rVV10 in VASP. The learned potential PET-MAD ranked its faces and endings, and with D3 chose the arrangement, and but for magnetic metals and some other magnets set the film's thinning and inner displacements and each slab's far face, which DFT holds as they are. r²SCAN+rVV10 in our DFT code (PAW, 480 eV, dipole correction) relaxed up to 6 Å on each side of the interface, and the same atoms of each slab alone, for up to three pairs of endings. The values are those of the pair with the highest work of separation less the cost of its two cuts, which is the potential's less what the bare slabs gain in DFT.", "check_against_measurements": {"summary": "The works were compared with published values for 30 pairs. The 6 pairs of solid elements, whose values rest on estimated surface energies, were 0.27 J/m² off (root mean square), but the 24 of a metal on a carbide, nitride or boride, mostly measured as liquid drops and then raised by 28% (the median by which the solid metals' calculated surface energies exceed their liquids' measured surface tensions), were 1.3 J/m² too high on average, and their differences hardly beat predicting none (1.15 against 1.26 J/m²). The work functions of 41 faces, nearly all of elements, were 0.31 eV off, and 0.11 eV too low on average. Works between other compounds, and the distance, are unchecked. About a fifth of the library was added after this comparison: most of its magnets, ordered alloys and semimetals, every crystal of over 24 atoms, and those with Pr, Nd or a noble gas.", "properties": {"work of separation": {"bar": "missed, with an error in a change of 1.18 J/m², against a bar of 0.45 and 1.44 for predicting no change", "least_change_taken_as_resolved": "1.45 J/m²"}, "contact potential": {"bar": "missed, with an error in a change of 0.41 eV, against a bar of 0.30 and 0.82 for predicting no change", "least_change_taken_as_resolved": "0.45 eV"}}}, "warnings": ["Nothing tests how far the two crystals would react in time, or whether this interface could be grown. Other faces, endings or oxygen contents can give very different values."], "caution": "Some of these results are doubtful; see the notes after them.", "substrate": {"formula": "Ru5Si3", "space_group": "Pbam", "lattice_lengths_A": [5.232, 9.775, 4.016], "face": "(010)", "cells_in_the_ending": 1, "outer_planes_before_relaxing": "RuSi, Ru at 1.2 Å, Ru at 1.6 Å, RuSi at 2.6 Å", "on_the_relaxed_bare_face": "each element's outermost atom lies at a depth of 0.0 Å for Ru and 0.1 Å for Si", "bare_work_function_eV": 4.69}, "film": {"formula": "Pt2Si3", "space_group": "P6_3/mmc", "lattice_lengths_A": [3.903, 3.903, 12.003], "face": "(0001)", "cells_in_the_ending": 1, "outer_planes_before_relaxing": "Si, Pt at 0.9 Å, Si at 2.2 Å", "on_the_relaxed_bare_face": "each element's outermost atom lies at a depth of 0.0 Å for Si and 0.6 Å for Pt", "note": "The lattice lengths are the unstrained crystal's, and the bare levels the strained film's.", "bare_work_function_eV": 4.74}, "fit": "6 cells of Pt₂Si₃(0001) on 4 of Ru₅Si₃(010), with [11-20] along [001], in 84.0 Å² and 156 atoms; the film is strained by +3.2% and +2.9% in the plane and −1.9% along its normal", "values": {"work_of_separation_J_per_m2": 3.44, "shortest_distance_across_A": 2.32, "contact_potential_eV": 0.05}, "standard_errors": {}, "definitions": {"work_of_separation_J_per_m2": "The energy to part the interface into two relaxed slabs, with the film still strained.", "shortest_distance_across_A": "The shortest distance between an atom of the substrate and one of the film.", "contact_potential_eV": "The film's work function less the substrate's, on the bare faces that join."}, "search": ["the learned potential PET-MAD, with D3's dispersion, relaxed 126 placings of 9 pairs of endings, and has a work of separation of 3.56 J/m² for this one", "Ru₅Si₃ ends, before relaxing and in one cell of its face, in RuSi, Ru at 1.2 Å, Ru at 1.6 Å, RuSi at 2.6 Å", "Pt₂Si₃ ends, before relaxing and in one cell of its face, in Si, Pt at 0.9 Å, Si at 2.2 Å"], "other_endings": ["in the same DFT with Pt₂Si₃ ending in Pt, Si at 0.9 Å, Si at 2.4 Å, which ranks 0.23 J/m² behind: contact potential −0.23 eV and work of separation 3.20 J/m², with a bare work function of 4.46 eV for Pt₂Si₃ and Si–Ru nearest across (its joined cell's furthest atom, of Si, moved 1.83 Å; less sure, for a rearranged joined cell and a slab that may have changed form)", "in the same DFT with Pt₂Si₃ ending in Si, Pt at 1.4 Å, Si at 2.2 Å, which ranks 0.37 J/m² behind: contact potential −0.15 eV and work of separation 3.12 J/m², with a bare work function of 4.54 eV for Pt₂Si₃ and Si–Ru nearest across (its joined cell's furthest atom, of Si, moved 1.43 Å; less sure, for a rearranged joined cell and a slab that may have changed form)"], "bonding": "shortest distance across 2.32 Å (Si–Si, the film's atom first); contacts within 1.17 times their covalent radii and 0.7 Å of both atoms' shortest: Si–Si 3.6 per nm² at 2.32–2.58 Å, Si–Ru 23.8 per nm² at 2.33–2.89 Å, Pt–Si 4.8 per nm² at 2.50–2.70 Å, Pt–Ru 11.9 per nm² at 2.71–3.01 Å", "structure": {"cell_A": [[4.016, 0.0, 0.0], [0.0, 20.926, 0.0], [0.0, 0.0, 38.4]], "symbols": "Ru Si Ru Si Ru Ru Si Ru Ru Si Ru Si Ru Ru Si Ru Ru Si Ru Si Ru Ru Si Ru Ru Si Ru Si Ru Ru Si Ru Ru Si Ru Si Ru Ru Si Ru Ru Si Ru Si Ru Ru Si Ru Ru Si Ru Si Ru Ru Si Ru Ru Si Ru Si Ru Ru Si Ru Ru Si Ru Si Ru Ru Si Ru Ru Si Ru Si Ru Ru Si Ru Ru Si Ru Si Ru Ru Si Ru Ru Si Ru Si Ru Ru Si Ru Si Pt Si Pt Si Si Pt Si Pt Si Si Pt Si Pt Si Si Pt Si Pt Si Si Pt Si Pt Si Si Pt Si Pt Si Si Pt Si Pt Si Si Pt Si Pt Si Si Pt Si Pt Si Si Pt Si Pt Si Si Pt Si Pt Si Si Pt Si Pt Si", "substrate_atoms": 96, "positions_from_the_learned_potential_A": [[0.0, 2.48, 7.01], [0.0, 20.89, 6.93], [2.01, 4.42, 7.85], [2.01, 2.0, 8.27], [0.0, 0.78, 9.15], [4.01, 3.41, 9.55], [2.01, 4.58, 10.34], [2.01, 1.75, 10.7], [4.01, 20.91, 11.76], [0.0, 2.62, 11.77], [2.01, 3.48, 12.82], [2.01, 0.68, 13.08], [0.0, 1.79, 13.97], [0.0, 4.41, 14.42], [2.01, 3.24, 15.25], [2.0, 0.82, 15.59], [4.01, 2.6, 16.67], [4.01, 20.86, 16.67], [1.99, 4.28, 17.7], [2.0, 1.83, 17.85], [4.02, 0.81, 18.92], [4.01, 3.56, 19.45], [1.99, 4.73, 20.03], [2.0, 2.14, 20.29], [0.0, 7.71, 7.01], [0.0, 5.19, 6.93], [2.01, 9.65, 7.85], [2.01, 7.24, 8.27], [0.0, 6.01, 9.15], [4.01, 8.64, 9.55], [2.01, 9.81, 10.34], [2.01, 6.98, 10.7], [4.01, 5.22, 11.76], [0.0, 7.85, 11.77], [2.01, 8.71, 12.82], [2.01, 5.91, 13.08], [0.0, 7.02, 13.97], [0.0, 9.64, 14.42], [2.01, 8.5, 15.24], [2.01, 6.07, 15.57], [4.01, 7.91, 16.57], [4.01, 5.12, 16.58], [2.01, 9.56, 17.72], [2.0, 7.15, 17.76], [4.0, 6.1, 18.67], [0.01, 8.72, 19.41], [1.99, 9.99, 20.08], [2.03, 7.1, 20.17], [0.0, 12.95, 7.01], [0.0, 10.43, 6.93], [2.01, 14.88, 7.85], [2.01, 12.47, 8.27], [0.0, 11.24, 9.15], [4.01, 13.87, 9.55], [2.01, 15.04, 10.34], [2.01, 12.21, 10.7], [4.01, 10.45, 11.76], [0.0, 13.08, 11.77], [2.01, 13.95, 12.82], [2.01, 11.14, 13.08], [0.0, 12.25, 13.97], [0.0, 14.87, 14.42], [2.01, 13.67, 15.23], [2.01, 11.28, 15.57], [0.01, 13.02, 16.62], [0.01, 10.45, 16.64], [2.02, 14.83, 17.52], [2.02, 12.4, 17.98], [0.0, 11.27, 18.85], [0.02, 13.85, 19.25], [2.03, 14.87, 19.85], [2.0, 12.41, 20.49], [0.0, 18.18, 7.01], [0.0, 15.66, 6.93], [2.01, 20.11, 7.85], [2.01, 17.7, 8.27], [0.0, 16.48, 9.15], [4.01, 19.1, 9.55], [2.01, 20.27, 10.34], [2.01, 17.44, 10.7], [4.01, 15.68, 11.76], [0.0, 18.31, 11.77], [2.01, 19.18, 12.82], [2.01, 16.37, 13.08], [0.0, 17.49, 13.97], [0.0, 20.1, 14.42], [2.01, 19.03, 15.32], [2.01, 16.64, 15.49], [4.01, 18.31, 16.69], [0.01, 15.78, 16.57], [2.0, 20.0, 17.77], [2.04, 17.67, 18.28], [0.04, 16.47, 18.83], [3.95, 19.04, 19.68], [1.98, 20.72, 19.95], [2.1, 17.05, 20.79], [1.81, 13.58, 31.47], [3.82, 14.72, 30.92], [3.82, 12.47, 29.83], [3.81, 15.51, 28.24], [1.8, 14.31, 27.48], [3.71, 15.45, 25.85], [1.67, 14.27, 25.06], [3.68, 13.19, 24.05], [2.28, 14.66, 22.37], [0.09, 15.84, 21.21], [3.82, 17.07, 31.47], [1.81, 18.2, 30.92], [1.81, 15.96, 29.83], [1.8, 19.0, 28.24], [3.8, 17.8, 27.48], [1.73, 18.88, 25.86], [3.71, 17.72, 25.04], [1.84, 16.69, 23.74], [0.25, 18.2, 22.41], [2.26, 19.26, 21.73], [1.81, 20.55, 31.47], [3.82, 0.76, 30.92], [3.82, 19.44, 29.83], [3.81, 1.56, 28.24], [1.8, 0.36, 27.48], [3.75, 1.49, 25.85], [1.72, 0.27, 25.11], [3.82, 20.2, 23.83], [2.07, 0.62, 22.5], [0.0, 1.79, 21.41], [3.82, 3.11, 31.47], [1.81, 4.25, 30.92], [1.81, 2.01, 29.83], [1.8, 5.05, 28.24], [3.8, 3.85, 27.48], [1.84, 4.98, 25.85], [3.89, 3.79, 25.01], [1.85, 2.67, 24.03], [3.04, 3.96, 22.22], [3.98, 5.88, 21.06], [1.81, 6.6, 31.47], [3.82, 7.74, 30.92], [3.82, 5.49, 29.83], [3.81, 8.54, 28.24], [1.8, 7.33, 27.48], [3.91, 8.53, 25.88], [1.96, 7.36, 25.18], [3.38, 5.92, 23.73], [1.17, 7.15, 22.7], [3.39, 8.34, 21.71], [3.82, 10.09, 31.47], [1.81, 11.23, 30.92], [1.81, 8.98, 29.83], [1.8, 12.03, 28.24], [3.8, 10.82, 27.48], [1.83, 11.95, 25.82], [3.85, 10.81, 24.98], [1.71, 9.51, 23.96], [2.97, 10.56, 22.28], [4.01, 12.83, 21.6]], "relaxed_positions_A": [[0.0, 2.48, 7.01], [0.0, 20.89, 6.93], [2.01, 4.42, 7.85], [2.01, 2.0, 8.27], [0.0, 0.78, 9.15], [4.01, 3.41, 9.55], [2.01, 4.58, 10.34], [2.01, 1.75, 10.7], [4.01, 20.91, 11.76], [0.0, 2.62, 11.77], [2.01, 3.48, 12.82], [2.01, 0.68, 13.08], [0.0, 1.79, 13.97], [0.0, 4.41, 14.42], [2.01, 3.21, 15.23], [2.01, 0.81, 15.58], [4.02, 2.6, 16.69], [4.03, 20.87, 16.67], [2.01, 4.28, 17.71], [2.02, 1.82, 17.83], [4.05, 0.83, 18.93], [4.03, 3.58, 19.44], [2.02, 4.77, 20.04], [2.04, 2.21, 20.27], [0.0, 7.71, 7.01], [0.0, 5.19, 6.93], [2.01, 9.65, 7.85], [2.01, 7.24, 8.27], [0.0, 6.01, 9.15], [4.01, 8.64, 9.55], [2.01, 9.81, 10.34], [2.01, 6.98, 10.7], [4.01, 5.22, 11.76], [0.0, 7.85, 11.77], [2.01, 8.71, 12.82], [2.01, 5.91, 13.08], [0.0, 7.02, 13.97], [0.0, 9.64, 14.42], [2.01, 8.5, 15.23], [2.01, 6.05, 15.55], [4.02, 7.87, 16.55], [4.02, 5.14, 16.6], [2.01, 9.49, 17.79], [2.02, 7.1, 17.72], [4.03, 6.12, 18.71], [0.02, 8.75, 19.54], [1.98, 10.09, 20.12], [2.05, 7.14, 20.16], [0.0, 12.95, 7.01], [0.0, 10.43, 6.93], [2.01, 14.88, 7.85], [2.01, 12.47, 8.27], [0.0, 11.24, 9.15], [4.01, 13.87, 9.55], [2.01, 15.04, 10.34], [2.01, 12.21, 10.7], [4.01, 10.45, 11.76], [0.0, 13.08, 11.77], [2.01, 13.95, 12.82], [2.01, 11.14, 13.08], [0.0, 12.25, 13.97], [0.0, 14.87, 14.42], [2.01, 13.62, 15.21], [2.01, 11.25, 15.62], [0.01, 13.01, 16.67], [0.01, 10.4, 16.69], [2.02, 14.84, 17.5], [2.01, 12.41, 17.98], [-0.01, 11.27, 18.89], [0.0, 13.88, 19.22], [2.02, 14.9, 19.86], [1.98, 12.48, 20.5], [0.0, 18.18, 7.01], [0.0, 15.66, 6.93], [2.01, 20.11, 7.85], [2.01, 17.7, 8.27], [0.0, 16.48, 9.15], [4.01, 19.1, 9.55], [2.01, 20.27, 10.34], [2.01, 17.44, 10.7], [4.01, 15.68, 11.76], [0.0, 18.31, 11.77], [2.01, 19.18, 12.82], [2.01, 16.37, 13.08], [0.0, 17.49, 13.97], [0.0, 20.1, 14.42], [2.01, 19.01, 15.3], [2.01, 16.61, 15.48], [4.03, 18.32, 16.63], [0.0, 15.81, 16.58], [2.03, 20.03, 17.77], [2.06, 17.74, 18.34], [0.05, 16.52, 18.86], [4.06, 19.11, 19.83], [2.03, 20.77, 19.95], [2.09, 17.1, 20.79], [1.73, 13.64, 31.52], [3.74, 14.78, 30.96], [3.74, 12.53, 29.88], [3.73, 15.57, 28.29], [1.72, 14.37, 27.53], [3.67, 15.48, 25.9], [1.62, 14.26, 25.09], [3.63, 13.19, 24.06], [2.18, 14.74, 22.39], [0.07, 15.9, 21.28], [3.74, 17.13, 31.52], [1.73, 18.26, 30.96], [1.73, 16.02, 29.88], [1.72, 19.06, 28.29], [3.73, 17.86, 27.53], [1.62, 18.93, 25.92], [3.59, 17.75, 25.07], [1.72, 16.71, 23.83], [0.23, 18.23, 22.45], [2.21, 19.29, 21.73], [1.73, 20.61, 31.52], [3.74, 0.82, 30.96], [3.74, 19.5, 29.88], [3.73, 1.62, 28.29], [1.72, 0.42, 27.53], [3.67, 1.52, 25.92], [1.63, 0.32, 25.12], [3.76, 20.22, 23.88], [2.18, 0.69, 22.51], [0.05, 1.82, 21.44], [3.74, 3.17, 31.52], [1.73, 4.31, 30.96], [1.73, 2.06, 29.88], [1.72, 5.11, 28.29], [3.73, 3.91, 27.53], [1.79, 5.01, 25.91], [3.85, 3.82, 25.03], [1.82, 2.71, 24.06], [3.07, 3.97, 22.26], [3.99, 5.93, 21.1], [1.73, 6.66, 31.52], [3.74, 7.8, 30.96], [3.74, 5.55, 29.88], [3.73, 8.6, 28.29], [1.72, 7.39, 27.53], [3.87, 8.53, 25.94], [1.93, 7.37, 25.22], [3.44, 5.99, 23.8], [1.18, 7.24, 22.72], [3.35, 8.42, 21.76], [3.74, 10.15, 31.52], [1.73, 11.29, 30.96], [1.73, 9.04, 29.88], [1.72, 12.08, 28.29], [3.73, 10.88, 27.53], [1.78, 11.96, 25.89], [3.82, 10.81, 25.04], [1.61, 9.53, 23.93], [2.95, 10.65, 22.36], [3.99, 12.9, 21.61]], "largest_force_eV_per_A": 0.072}, "notes_on_the_results": {"warnings": ["The joined cell has rearranged, moving an atom of Si in Pt₂Si₃ by 2.0 Å, and another search could end elsewhere."]}, "run_times": ["structure search with the learned potential PET-MAD and D3 (156 atoms): 492 s on 16 vCPUs (AMD EPYC).", "r²SCAN+rVV10 relaxation of a slab in our DFT code, 7 runs (60 to 156 atoms): 47 to 2,925 s each on 16 vCPUs (Intel Xeon).", "r²SCAN+rVV10 single point of a slab in our DFT code, 7 runs (60 to 156 atoms): 35 to 774 s each on 16 vCPUs (AMD EPYC, Intel Xeon)."]}